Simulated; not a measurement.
{"series": "A molecule breaks one of a surface atom's bonds (the etchant: Cl₂; the proton's relay: none; the atom's end groups: F₃; the atom's bonds to the solid: 1; the earlier steps: 2 × F₂; the kind of bond: one to the solid)", "what_changes": "the surface and its site", "about": "These values are gathered from the members' own records, and the series may have further members that aren't given here. A pair of members is compared in the methods that have both. The methods disagree on it if two put it in opposite orders, each by more than any stated margin, and it's otherwise too close to tell if one is within that margin. Signs are counted likewise. A percentage is null where the mean size is within the margin. Agreement between methods doesn't show that they're right.", "quantities": [{"quantity": "the reaction energy, in eV", "methods_and_checks": ["Plane-wave PAW DFT on slabs in the DFT code, with no zero-point terms. A learned potential proposed the structures, r²SCAN+rVV10 converged them, and any other method is a single point on those. Where 17 saddles from the same search were set against experiments, mostly for small molecules on silicon and metals, r²SCAN+rVV10's energy from the gas was off by 0.38 eV on average (70% of their mean size), and too low in 16. Against seven measured activation energies of eliminations from silanes, halodisilanes and germanes in the gas, r²SCAN+rVV10 with zero-point terms was off by 0.18 eV on average (8%), and missed our mark on the changes between like reactions (0.28 eV off, or about 100% of their mean size). On those molecules ωB97M-V (7%) and CCSD(T) (5%) met our marks. The highest step of one atom's removal didn't predict the measured activation energies of eight whole etches of Si and SiO₂, and missed our mark. Three of those, all by halogens or their atoms, had a stage for which no path to a stable product was found, and the other five were off by 0.8 eV on average (about 80%). RPBE has no dispersion term, so can put a state that dispersion binds, as it does a large adsorbed molecule, far too high. The methods' agreement is therefore also counted without it."], "members": [{"member": "Ge(110), with one F on each top Ge atom; site 1; (*Ge)GeF₃; bond to *Ge (a back bond)", "note": "Its own record lists a doubt. A search for the etchant's first reaction there has a record of its own. Earlier steps left its group in a pit, and the value includes the relief of any strain there.", "r²SCAN+rVV10": -2.68, "HSE06-D3(BJ)": -2.8, "rev-vdW-DF2": -2.65, "RPBE": -3.4, "ωB97M-V": -2.67}, {"member": "Ge(111), with one F on each top Ge atom; site 1; (*Ge)GeF₃; bond to *Ge (a back bond)", "note": "Its own record lists a doubt. A search for the etchant's first reaction there has a record of its own. In the surface before the step F76 lies 2.4 Å under Ge46, where it may not get directly from the gas. Earlier steps left its group in a pit, and the value includes the relief of any strain there.", "r²SCAN+rVV10": -2.32, "HSE06-D3(BJ)": -2.34, "rev-vdW-DF2": -2.18, "RPBE": -2.57, "ωB97M-V": -2.31}], "agreement": {"margin": 0.03, "all methods but RPBE": {"on_each_member's_sign": {"agree": 2, "disagree": 0}, "on_each_pair's_order": {"agree": 1, "disagree": 0}}, "all methods": {"on_each_member's_sign": {"agree": 2, "disagree": 0}, "on_each_pair's_order": {"agree": 1, "disagree": 0}}, "HSE06-D3(BJ) against r²SCAN+rVV10": {"on_each_member's_sign": {"agree": 2, "disagree": 0}, "on_each_pair's_order": {"agree": 1, "disagree": 0}, "mean_difference": -0.07, "mean_absolute_difference_as_percent_of_the_mean_size": 2.8, "mean_absolute_difference_in_changes_between_members_as_percent_of_their_mean_size": 27.8}, "rev-vdW-DF2 against r²SCAN+rVV10": {"on_each_member's_sign": {"agree": 2, "disagree": 0}, "on_each_pair's_order": {"agree": 1, "disagree": 0}, "mean_difference": 0.085, "mean_absolute_difference_as_percent_of_the_mean_size": 3.4, "mean_absolute_difference_in_changes_between_members_as_percent_of_their_mean_size": 30.6}, "ωB97M-V against r²SCAN+rVV10": {"on_each_member's_sign": {"agree": 2, "disagree": 0}, "on_each_pair's_order": {"agree": 1, "disagree": 0}, "mean_difference": 0.01, "mean_absolute_difference_as_percent_of_the_mean_size": 0.4, "mean_absolute_difference_in_changes_between_members_as_percent_of_their_mean_size": 0.0}, "RPBE against r²SCAN+rVV10": {"on_each_member's_sign": {"agree": 2, "disagree": 0}, "on_each_pair's_order": {"agree": 1, "disagree": 0}, "mean_difference": -0.485, "mean_absolute_difference_as_percent_of_the_mean_size": 19.4, "mean_absolute_difference_in_changes_between_members_as_percent_of_their_mean_size": 130.6}}}]}